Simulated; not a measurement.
{"material": "amorphous SiO₂/largely crystalline HfO₂ with an oxide layer of 75% Pr and 25% Ba", "family": "dipole layers between amorphous silica and largely crystalline hafnia", "design": {"dopant": "Ba", "codopant": "Pr", "share": 75}, "added_cations_1e14_per_cm2": {"Ba": 1.81, "Pr": 5.44}, "method": "Learned potentials made this structure. NEP89 quenched the two films, and PET-MAD relaxed them, and then, with every mass set to 25 u, melted the middle of the stack at 5000 K, held it at 3200 K for 4.5 ps, cooled it to 1400 K in 9 ps and then to 100 K, and relaxed it. r²SCAN in our DFT code at 500 eV (PAW, Γ point, dipole correction) then relaxed it for up to 12 steps, towards 0.12 eV/Å. Atoms tagged 0 stayed where the potentials put them, and those tagged 2 moved as one body. The undoped stacks' and crystalline oxides' values were calculated beforehand in our DFT code, with the same PAW files. A threshold shift is the vacuum step of a blank, which is the same stack with a layer of HfO₂, less this stack's. The learned potential is poor for open 4f shells, so it melted La in place of Pr, and only the DFT relaxation tells the two apart. There Pr is trivalent, with its 4f electrons held in the core, so their levels are left out of the gap.", "check_against_measurements": "This method missed its check: for six elements, differences between mean shifts were 0.32 V off, where 0.25 was allowed and predicting no change gives 0.44. That supports a large change's direction, and not its size. The other quantities are unchecked. No measured shift was compared for Ba. No measured shift was compared for Pr.", "limits": "There is no silicon channel, gate metal or fixed charge, and the layer was put at the interface by hand. The potentials have no explicit long-range electrostatics. PET-MAD's energies favour large dipoles more than r²SCAN's do, so it probably exaggerates differences between layers. The slab's free faces can set its gap. The melt's height is fixed by an assumed volume for each oxide, which the added thickness mostly repeats.", "note": "This is one small glass. Its step scatters from glass to glass by 0.6 to 1.2 V, depending on the layer, so only the mean of many is a prediction. A state's shares are as our DFT code divides it among the atoms, and another division would give other shares.", "caution": "Some of these results are doubtful; see the notes after them.", "zero_of_the_shifts": "The blank only adds HfO₂ to HfO₂, which should shift nothing, yet its vacuum step lies 0.26 ± 0.05 V from that of the stack with no layer, for an unknown cause. So the zero of these shifts is unsure by about that much, and those from the blank were mostly more negative than the measured ones.", "threshold_shift_of_all_cells_V": {"mean": -0.905, "standard_error": 0.081, "cells": 128, "mean_from_the_stack_with_no_layer": -0.641}, "r2SCAN": {"vacuum_step_hafnia_less_silica_eV": -1.083, "slab_gap_eV": 3.922, "highest_filled_state_shares": {"O": 0.95, "Si": 0.01, "Hf": 0.01, "Pr": 0.03, "Ba": 0.0}, "lowest_empty_state_shares": {"O": 0.4, "Si": 0.0, "Hf": 0.6, "Pr": 0.0, "Ba": 0.0}, "threshold_shift_V": -1.303, "largest_force_left_eV_per_angstrom": 0.173, "dopants": {"Ba": {"effective_coordination_number": 5.96, "oxygen_bond_angstrom": 2.779, "share_of_its_oxygens_on_Si": 0.77, "share_of_its_oxygens_on_Hf": 0.0}, "Pr": {"effective_coordination_number": 4.19, "oxygen_bond_angstrom": 2.325, "share_of_its_oxygens_on_Si": 0.57, "share_of_its_oxygens_on_Hf": 0.29}}, "Si_O_Si_bridges": 40, "oxygens_on_one_Si": 16, "O_O_bonds": 0}, "structure_from_the_learned_potentials": {"cell_angstrom": [10.5, 10.5, 30.0], "elements": "O Si Si Si O O O Si O O O Si Si O Si O Si Si Si O Si O O Si O O O Si Si O O O O O Si O O Si O O Si O O O O Si O O Si O O O O Si O Si O O O Si Si O O Si O O O O O O O O Hf O O Hf O O O O Hf O O Hf Hf O Hf O O O Hf O Hf O O O O O Hf O Hf O O O Hf O O Hf O O Hf Hf O O Hf O O O O Hf Hf O O O O Hf O Hf O O Hf O O O Hf O O O Hf O Hf O O Hf Pr O O O Ba Ba O O Pr Pr O Pr O Pr O O O O Pr", "tags": "1110001111100100011011100101100111000101100000110010101100000111001000012121221112122112221111122121211122121111212222112211112222121122222211211111111111111111111", "positions_angstrom": [[1.914, 3.666, 18.795], [3.615, 2.869, 11.437], [6.684, 6.978, 9.379], [1.159, 3.825, 6.266], [6.919, 7.622, 6.281], [6.469, 1.469, 6.503], [9.895, 4.33, 10.237], [8.234, 4.456, 10.647], [2.727, 9.068, 13.349], [7.676, 0.831, 11.402], [4.818, 9.686, 11.372], [8.874, 3.632, 6.591], [10.361, 4.846, 8.766], [6.479, 1.346, 17.216], [3.841, 4.795, 6.07], [1.033, 4.197, 7.852], [7.846, 0.888, 7.18], [7.123, 1.488, 10.042], [4.29, 0.216, 10.227], [4.77, 3.497, 5.67], [7.793, 9.711, 14.481], [10.177, 0.516, 10.904], [3.34, 7.533, 11.318], [8.081, 8.376, 7.165], [1.217, 0.791, 8.502], [8.289, 4.905, 12.177], [1.856, 8.238, 7.683], [7.055, 10.341, 17.125], [0.712, 10.327, 9.838], [8.982, 2.022, 6.884], [10.392, 9.069, 9.135], [8.247, 10.264, 15.996], [8.877, 10.219, 13.291], [8.071, 8.108, 14.526], [2.26, 1.358, 7.4], [3.602, 4.779, 7.669], [3.718, 9.927, 8.893], [9.132, 0.905, 12.148], [2.317, 4.683, 5.477], [7.527, 3.074, 10.173], [1.873, 0.079, 17.072], [7.567, 8.204, 8.725], [1.594, 2.268, 6.251], [10.159, 4.002, 5.64], [4.715, 6.122, 5.748], [6.066, 3.047, 6.554], [4.804, 2.809, 12.521], [5.561, 1.168, 9.857], [0.318, 7.854, 8.159], [0.245, 6.421, 8.932], [1.789, 9.579, 10.806], [8.157, 9.908, 6.624], [9.87, 3.363, 18.74], [4.162, 3.597, 8.611], [9.566, 2.261, 12.843], [4.821, 8.07, 11.718], [7.372, 3.883, 6.029], [3.384, 2.216, 8.212], [7.768, 0.681, 8.766], [3.17, 9.232, 7.517], [5.41, 7.195, 6.758], [4.055, 3.846, 10.176], [7.654, 5.758, 9.813], [2.082, 8.406, 12.001], [5.585, 6.609, 8.273], [2.811, 0.039, 6.623], [3.3, 1.315, 10.921], [9.612, 7.793, 7.038], [8.996, 4.578, 7.914], [4.389, 8.449, 6.826], [5.712, 3.369, 8.126], [6.04, 9.045, 17.008], [4.248, 0.022, 24.094], [10.191, 0.038, 19.064], [5.721, 0.023, 22.709], [3.453, 0.056, 20.425], [2.956, 8.78, 24.466], [8.241, 7.021, 22.515], [2.309, 0.153, 18.739], [7.098, 8.714, 20.815], [0.658, 1.817, 19.187], [8.244, 3.522, 22.516], [9.853, 7.185, 18.773], [4.249, 3.523, 24.097], [6.833, 5.275, 23.001], [9.659, 8.732, 20.708], [0.552, 5.321, 19.025], [5.716, 7.024, 22.707], [0.15, 1.772, 24.517], [0.149, 8.774, 24.52], [5.821, 1.998, 19.06], [0.084, 5.325, 17.07], [8.523, 3.487, 20.377], [9.642, 1.798, 20.692], [1.846, 5.266, 20.861], [2.995, 0.024, 22.508], [5.396, 8.771, 24.522], [1.896, 8.828, 20.786], [9.5, 3.522, 24.097], [4.384, 8.711, 20.606], [1.582, 5.277, 22.995], [4.371, 1.918, 20.576], [3.095, 0.016, 16.032], [6.272, 10.239, 14.301], [1.586, 1.774, 22.994], [0.465, 7.026, 22.704], [7.238, 6.892, 18.756], [6.836, 1.773, 23.002], [7.161, 3.666, 18.881], [9.598, 5.269, 20.475], [5.865, 8.655, 19.135], [8.511, 7.051, 20.401], [5.72, 3.524, 22.71], [7.09, 5.318, 20.886], [1.585, 8.775, 22.993], [0.47, 0.024, 22.704], [0.147, 5.274, 24.52], [5.394, 5.274, 24.523], [3.876, 6.075, 15.485], [3.209, 3.605, 20.384], [9.498, 7.023, 24.097], [8.247, 0.017, 22.516], [4.404, 5.276, 20.7], [7.642, 9.998, 18.646], [0.994, 1.484, 17.087], [8.636, 10.482, 20.413], [2.993, 3.525, 22.513], [9.503, 0.02, 24.096], [8.207, 5.275, 24.47], [8.21, 1.775, 24.472], [0.665, 8.722, 19.139], [2.953, 5.279, 24.466], [4.628, 3.676, 18.706], [7.117, 1.707, 20.665], [6.834, 8.773, 23.0], [2.989, 7.032, 22.511], [0.468, 3.525, 22.704], [2.957, 1.776, 24.466], [4.246, 7.025, 24.095], [5.397, 1.773, 24.523], [3.24, 7.002, 20.393], [4.253, 3.015, 15.288], [8.207, 8.772, 24.473], [5.857, 5.298, 19.278], [2.728, 4.273, 16.266], [5.059, 0.053, 19.111], [6.018, 7.48, 10.742], [1.051, 9.166, 17.143], [5.839, 4.899, 13.974], [8.877, 7.729, 11.987], [0.805, 3.855, 14.92], [1.889, 6.944, 18.899], [4.098, 8.258, 15.135], [0.336, 4.201, 12.759], [0.797, 7.466, 12.228], [8.74, 6.95, 16.57], [5.264, 7.599, 13.184], [4.353, 1.14, 14.189], [8.052, 5.056, 15.758], [4.692, 6.958, 18.807], [2.245, 3.424, 12.04], [1.882, 1.804, 20.816], [9.531, 3.378, 16.253]]}, "structure_after_r2SCAN": {"cell_angstrom": [10.5, 10.5, 30.0], "elements": "O Si Si Si O O O Si O O O Si Si O Si O Si Si Si O Si O O Si O O O Si Si O O O O O Si O O Si O O Si O O O O Si O O Si O O O O Si O Si O O O Si Si O O Si O O O O O O O O Hf O O Hf O O O O Hf O O Hf Hf O Hf O O O Hf O Hf O O O O O Hf O Hf O O O Hf O O Hf O O Hf Hf O O Hf O O O O Hf Hf O O O O Hf O Hf O O Hf O O O Hf O O O Hf O Hf O O Hf Pr O O O Ba Ba O O Pr Pr O Pr O Pr O O O O Pr", "tags": "1110001111100100011011100101100111000101100000110010101100000111001000012121221112122112221111122121211122121111212222112211112222121122222211211111111111111111111", "positions_angstrom": [[1.748, 3.813, 18.266], [3.632, 2.822, 11.409], [6.673, 6.978, 9.379], [1.159, 3.825, 6.266], [6.919, 7.622, 6.281], [6.469, 1.469, 6.503], [9.89, 4.286, 10.202], [8.234, 4.471, 10.633], [2.384, 8.695, 13.276], [7.846, 0.843, 11.366], [4.742, 9.696, 11.38], [8.874, 3.632, 6.591], [10.361, 4.846, 8.766], [6.418, 1.409, 16.567], [3.841, 4.795, 6.07], [1.033, 4.197, 7.852], [7.846, 0.888, 7.18], [7.162, 1.488, 10.062], [4.288, 0.231, 10.215], [4.77, 3.497, 5.67], [8.131, 9.794, 14.192], [10.33, 0.701, 10.808], [3.397, 7.456, 11.184], [8.081, 8.376, 7.165], [1.217, 0.791, 8.502], [8.344, 5.023, 12.116], [1.856, 8.238, 7.683], [7.029, 10.404, 16.6], [0.757, 10.33, 9.811], [8.982, 2.022, 6.884], [10.392, 9.069, 9.135], [8.432, 10.169, 15.785], [9.307, 10.326, 13.148], [8.287, 8.185, 14.096], [2.26, 1.358, 7.4], [3.602, 4.779, 7.669], [3.718, 9.927, 8.893], [9.324, 1.079, 12.067], [2.317, 4.683, 5.477], [7.506, 3.094, 10.185], [1.78, 0.292, 16.55], [7.567, 8.204, 8.725], [1.594, 2.268, 6.251], [10.159, 4.002, 5.64], [4.715, 6.122, 5.748], [6.066, 3.047, 6.554], [4.856, 2.669, 12.435], [5.6, 1.14, 9.91], [0.318, 7.854, 8.159], [0.245, 6.421, 8.932], [1.714, 9.426, 10.779], [8.157, 9.908, 6.624], [9.689, 3.471, 18.155], [4.162, 3.597, 8.611], [9.606, 2.473, 12.758], [4.807, 8.092, 11.695], [7.372, 3.883, 6.029], [3.384, 2.216, 8.212], [7.768, 0.681, 8.766], [3.17, 9.232, 7.517], [5.41, 7.195, 6.758], [4.104, 3.831, 10.174], [7.643, 5.752, 9.768], [2.012, 8.131, 11.825], [5.585, 6.609, 8.273], [2.811, 0.039, 6.623], [3.236, 1.315, 10.812], [9.612, 7.793, 7.038], [8.996, 4.578, 7.914], [4.389, 8.449, 6.826], [5.712, 3.369, 8.126], [5.946, 9.169, 16.462], [4.119, 0.188, 23.524], [10.039, 0.194, 18.485], [5.591, 0.19, 22.139], [3.323, 0.244, 19.865], [2.826, 8.946, 23.896], [8.111, 7.188, 21.944], [2.166, 0.431, 18.208], [6.955, 8.85, 20.272], [0.512, 1.971, 18.645], [8.114, 3.689, 21.946], [9.713, 7.37, 18.239], [4.119, 3.689, 23.526], [6.703, 5.442, 22.43], [9.527, 8.899, 20.168], [0.402, 5.494, 18.468], [5.586, 7.19, 22.136], [0.02, 1.938, 23.947], [0.019, 8.94, 23.949], [5.681, 2.147, 18.447], [-0.121, 5.497, 16.569], [8.368, 3.634, 19.79], [9.525, 1.964, 20.157], [1.721, 5.435, 20.298], [2.866, 0.19, 21.938], [5.267, 8.938, 23.952], [1.763, 9.008, 20.201], [9.371, 3.689, 23.527], [4.248, 8.898, 20.066], [1.452, 5.443, 22.425], [4.276, 2.085, 20.004], [3.072, 0.246, 15.6], [6.714, 10.483, 13.967], [1.456, 1.941, 22.423], [0.335, 7.192, 22.134], [7.092, 7.047, 18.197], [6.706, 1.939, 22.432], [6.982, 3.811, 18.317], [9.445, 5.418, 19.892], [5.719, 8.834, 18.611], [8.367, 7.217, 19.844], [5.591, 3.69, 22.139], [6.944, 5.479, 20.306], [1.455, 8.942, 22.422], [0.34, 0.191, 22.133], [0.017, 5.44, 23.949], [5.264, 5.44, 23.952], [3.734, 6.078, 15.309], [3.08, 3.764, 19.832], [9.369, 7.19, 23.526], [8.117, 0.183, 21.946], [4.269, 5.447, 20.125], [7.447, 10.171, 18.182], [0.846, 1.65, 16.516], [8.523, 10.652, 19.87], [2.864, 3.692, 21.942], [9.374, 0.187, 23.525], [8.077, 5.442, 23.9], [8.08, 1.942, 23.901], [0.522, 8.882, 18.576], [2.824, 5.445, 23.896], [4.449, 3.824, 18.15], [6.986, 1.86, 20.062], [6.704, 8.94, 22.429], [2.859, 7.199, 21.94], [0.338, 3.692, 22.134], [2.827, 1.942, 23.895], [4.116, 7.191, 23.524], [5.267, 1.939, 23.952], [3.104, 7.175, 19.824], [4.528, 3.208, 15.216], [8.077, 8.939, 23.902], [5.704, 5.459, 18.697], [2.721, 4.222, 15.967], [4.872, 0.216, 18.494], [6.052, 7.508, 10.761], [1.07, 9.325, 16.615], [5.758, 5.008, 13.737], [8.949, 7.914, 11.602], [0.842, 4.044, 14.602], [1.747, 7.103, 18.337], [3.762, 8.246, 15.022], [0.461, 4.535, 12.487], [0.806, 7.041, 11.853], [8.575, 6.964, 16.107], [5.166, 7.725, 13.202], [4.8, 1.266, 14.295], [7.843, 5.038, 15.334], [4.541, 7.153, 18.255], [2.327, 3.492, 12.003], [1.762, 1.976, 20.27], [9.479, 3.461, 15.688]]}, "notes_on_the_results": {"known_limit": "Where our DFT code holds a lanthanide's 4f shell in the core, it uses pslibrary's PAW files with an added f projector. That projector was set by agreement with VASP, so a repeat in VASP isn't wholly independent. "}, "run_times": ["melt and quench of 2 cells with the learned potential PET-MAD, 64 runs (163 atoms): 4,009 to 5,451 s each on 4 vCPUs (AMD EPYC).", "r²SCAN relaxation in our DFT code, 128 runs (163 atoms): 138 to 1,197 s each on 16 vCPUs (AMD EPYC, Intel Xeon).", "HSE06 single point in our DFT code, 4 runs (163 atoms): 580 to 788 s each on 16 vCPUs (AMD EPYC)."]}